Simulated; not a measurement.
{"formula": "SrCaPCl", "space_group": "P3m1", "property": "refractive index and optical absorption", "method": {"name": "r²SCAN+rVV10 by independent particles, moved to HSE06's gap, without excitons, local fields, phonons or spin–orbit coupling", "program": "dft", "known_error": "In our tests on 54 crystals with direct gaps over 1.2 eV, it missed the refractive index measured below the gap by 3% on average, while Abbe numbers were about a quarter too high, and absorption near the edge was often only half the measured."}, "notes": ["The onsets share the error of HSE06's gap. In our tests on 150 semiconductors to which it gave 1 to 4 eV, HSE06 missed the measured gap by 0.3 eV on average, and was up to about 1 eV too narrow in ionic ones.", "The remaining notes are on the crystal's structure and ground state.", "The gap in r²SCAN+rVV10 is typically 20 to 30% too narrow, by our tests."], "structure": {"cell": {"a": 4.386, "c": 7.389}, "sites": [["Sr", "1a", 0, 0, 0], ["Ca", "1b", "1/3", "2/3", 0.3949], ["P", "1c", "2/3", "1/3", 0.229], ["Cl", "1b", "1/3", "2/3", 0.7675]], "relaxed_in": "r²SCAN+rVV10", "starting_structure": "a calculated one from the Alexandria database"}, "values": {"refractive_index_at_long_wavelengths": 2.13, "electronic_permittivity": 4.55, "refractive_index_at_589_nm": 2.32, "refractive_index_at_589_nm_by_polarisation": {"across c": 2.36, "along c": 2.24}, "birefringence_at_long_wavelengths": 0.05, "birefringence_at_589_nm": 0.116, "abbe_number": 6.2, "onset_of_direct_absorption_at_1_per_μm_eV": 2.79, "onset_above_band_gap_eV": 0.06, "onset_of_direct_absorption_at_10_per_μm_eV": 2.98, "direct_absorption_at_589_nm_per_μm": 0, "efficiency_of_an_ideal_solar_cell_0.5_μm_thick_by_direct_absorption_percent": 7.0}, "ground_state": {"method": "r²SCAN+rVV10", "program": "dft", "energy_above_hull_meV_per_atom": 49, "magnetic_order": "none"}, "notes_on_the_results": {"notes": ["Every transition is moved up by 0.45 eV, which makes the least direct gap 2.79 eV, as in HSE06. The band gap in HSE06 is 2.74 eV, and without phonons nothing is absorbed between the two.", "The transition across r²SCAN+rVV10's least direct gap, at M, is weak: its Kane energy 2|p|²/m is 0.99 eV, as a mean over polarisations (1.5 across c and 0.00 along c). No transition at that point up to 3.0 eV higher has a mean Kane energy of 1 eV.", "Some polarisation reaches 1 per μm at 2.79 eV, and at 3.11 eV all of them do, a spread of 0.32 eV. By axis, it is first reached at 2.79 eV across c and 3.11 eV along c.", "Up to 10 eV, the mean ε₂, smoothed by 0.1 eV, has peaks of 9.6 at 4.5 eV, 4.3 at 7.4 eV and 2.5 at 9.3 eV.", "Sunlight (AM1.5G) offers 3.7 mA/cm² above the band gap of 2.74 eV, of which a film 500 nm thick on a mirror, with no reflection at its front, absorbs 3.1 by direct transitions. With only the radiative loss of a perfect absorber with that gap, a film's efficiency would be 7.0%."]}, "run_times": {"this_property": ["HSE06 single point with band energies (4 atoms, 81 k-points, bands at 4 k-points): 11 s on 16 vCPUs (AMD EPYC).", "r²SCAN+rVV10 single point with independent-particle optics (4 atoms, 196 k-points, 49 bands, k·p interpolation between the k-points): 22 s on 4 vCPUs (Intel Xeon).", "r²SCAN+rVV10 single point with independent-particle optics (4 atoms, 196 k-points, 1 k-point for the optics, 19 empty bands): 7 s on 4 vCPUs (AMD EPYC).", "Together these used 4.9 vCPU-minutes."]}}